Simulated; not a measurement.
{"formula": "La2CoNi2", "space_group": "Immm", "property": "altermagnetism and spin splitting", "method": {"name": "r²SCAN", "program": "dft", "known_error": "Its classing of a given order agreed with a second analysis for all 137 antiferromagnets in our tests, so it is as sure as the calculated order and structure."}, "notes": ["The remaining notes are on the crystal's structure and ground state.", "r²SCAN puts the magnetic metals Cr, Fe and Co too low in energy beside many of their compounds, so one that has been made can seem unstable, most of all where that element is among its competing phases.", "r²SCAN can give a metal moments that are too large, or that the real one lacks, and can choose the wrong order."], "structure": {"cell": {"a": 4.232, "b": 5.126, "c": 9.097}, "sites": [["La", "4i", 0, 0, 0.3151], ["Co", "2b", 0, 0.5, 0.5], ["Ni", "4g", 0, 0.2366, 0]], "relaxed_in": "r²SCAN", "starting_structure": "a calculated one from the Alexandria database"}, "values": {"is_altermagnet": false, "largest_spin_moment_within_a_sphere_μB": 1.82}, "ground_state": {"method": "r²SCAN", "program": "dft", "energy_above_hull_meV_per_atom": 60, "magnetic_order": "antiferromagnetic"}, "notes_on_the_results": {"notes": ["In the calculated order, spins are parallel out to 5.13 Å, and opposed in all of the Co–Co pairs at 5.63 Å and in none at 6.65 Å. The real crystal's pattern can be another.", "It isn't an altermagnet, since a translation takes one spin's atoms to the other's, which makes the two spins' bands the same at every k-point. None of the orders that were searched is one."]}}